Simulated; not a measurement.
{"formula": "K4Pm3AcO8", "space_group": "R-3m", "property": "refractive index and optical absorption", "method": {"name": "r²SCAN by independent particles, moved to HSE06's gap, without excitons, local fields, phonons or spin–orbit coupling", "program": "our DFT code", "known_error": "We have no test with 4f electrons held in the core, and in our tests on 54 other crystals with direct gaps over 1.2 eV, it missed the refractive index measured below the gap by 3% on average."}, "notes": ["The 4f electrons of Pm are held in the core, so every transition from or to them is missing, and the real crystal can absorb light below these onsets.", "Spin–orbit coupling, which is left out, narrows the band gap by an estimated 0.25 eV, and may move the onsets by as much.", "The remaining notes are on the crystal's structure and ground state.", "Pm is calculated as trivalent, with its 4f electrons held in the core, so their moment and levels are left out. Its PAW file is pslibrary's, regenerated with an added f projector that was set by agreement with VASP.", "The gap in r²SCAN is usually too narrow, but the 4f levels that are left out, above all Pr's and Tb's, can really lie inside a wide gap, and make the real one narrower still.", "With spin–orbit coupling a gap in r²SCAN is usually too narrow, so it needn't be nearer the real one than the gap without.", "The ground state's values with spin–orbit coupling are our DFT code's without it, plus the changes that VASP finds in r²SCAN, since our DFT code can't add it with our PAW files that hold 4f electrons in the core."], "caution": "The crystal's structure or ground state is in some doubt; see the notes after the results.", "structure": {"cell": {"a": 7.315, "c": 18.715}, "sites": [["K", "3a", 0, 0, 0], ["K", "9e", 0.5, 0, 0], ["Pm", "9d", 0.5, 0, 0.5], ["Ac", "3b", 0, 0, 0.5], ["O", "6c", 0, 0, 0.2307], ["O", "18h", 0.1605, 0.8395, 0.1022]], "relaxed_in": "r²SCAN", "starting_structure": "a calculated one from the Alexandria database"}, "values": {"refractive_index_at_long_wavelengths": 1.83, "electronic_permittivity": 3.36, "refractive_index_at_589_nm": 1.87, "refractive_index_at_589_nm_by_polarisation": {"across c": 1.9, "along c": 1.8}, "birefringence_at_long_wavelengths": 0.086, "birefringence_at_589_nm": 0.093, "abbe_number": 37, "onset_of_direct_absorption_at_1_per_μm_eV": 4.99, "onset_above_band_gap_eV": 0.07, "onset_of_direct_absorption_at_10_per_μm_eV": 5.53, "direct_absorption_at_589_nm_per_μm": 0, "efficiency_of_an_ideal_solar_cell_0.5_μm_thick_by_direct_absorption_percent": 0.0}, "ground_state": {"method": "r²SCAN", "program": "our DFT code", "energy_above_hull_meV_per_atom": 13, "magnetic_order_without_4f_moments": "none"}, "notes_on_the_results": {"notes": ["Every transition is moved up by 1.01 eV, which makes the least direct gap 4.92 eV, as in HSE06. That is also its band gap. The calculated cell is nearly 4 copies of a smaller one, whose bands it folds together, so the least direct gap here may be an indirect gap of that smaller cell.", "The transition across r²SCAN's least direct gap, at Γ in this cell's folded zone, is weak: its Kane energy 2|p|²/m is 0.54 eV, as a mean over polarisations (0.79 across c and 0.03 along c). Several states lie at each end, and the Kane energy is summed over those at one end. The first transition at that point whose mean Kane energy is 1 eV or more lies 0.50 eV higher.", "Some polarisation reaches 1 per μm at 4.96 eV, and at 5.23 eV all of them do, a spread of 0.27 eV. By axis, it is first reached at 4.96 eV across c and 5.23 eV along c.", "Up to 12 eV, the mean ε₂, smoothed by 0.1 eV, has peaks of 2.6 at 6.4 eV, 3.8 at 7.9 eV and 4.6 at 10.5 eV.", "The onsets share the error of HSE06's gap. In our tests on crystals other than halides to which it gave 4 to 6 eV, HSE06 missed 14 measured band gaps by 0.4 eV on average, nearly always too narrow, and 28 edges of absorption by as much, either way.", "The remaining notes are on the crystal's structure and ground state.", "The ground state's band edges weren't searched for again with spin–orbit coupling, so its gap with that may be too wide."]}, "run_times": {"this_property": ["Our DFT code, HSE06 single point with band energies (16 atoms, 16 k-points, bands at 2 k-points): 77 s on 16 vCPUs (Intel Xeon).", "Our DFT code, r²SCAN single point with independent-particle optics, 2 runs (16 atoms, 4×4×4 k-mesh): 36 s (1 k-point for the optics, 59 empty bands) and 18 min (85 empty bands, k·p interpolation between the k-points) on 4 vCPUs (Intel Xeon).", "Together these used 95 vCPU-minutes."]}}